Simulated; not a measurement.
{"formula": "Y8Pd2Pt", "space_group": "C2/m", "property": "plasma frequency and Fermi velocity", "method": {"name": "r²SCAN", "program": "The DFT code and BoltzTraP2 26.3.1", "known_error": "In our tests on 28 metals, its plasma frequencies missed the measured ones by 13% in the median and were mostly too high, most of all in the magnets Fe and FeSn, at 1.7 and 2.6 times the measured."}, "notes": ["BoltzTraP2 interpolated the bands from 4340 irreducible k-points. The sums over the Fermi surface are at 300 K, without spin–orbit coupling. The plasma frequency is Drude's, unscreened. All electrons are taken to have one mean free path λ, which isn't calculated. Correlations that make electrons heavier are left out.", "These are the figures of the magnetic order that is given, and can change much with that order."], "caution": "The crystal's structure or ground state is in some doubt; see the notes after the results.", "structure": {"cell": {"a": 17.538, "b": 5.125, "c": 6.744, "beta": 105.67}, "sites": [["Y", "4i", 0.0896, 0, 0.4418], ["Y", "4i", 0.1668, 0, 0.9775], ["Y", "4i", 0.2956, 0, 0.6748], ["Y", "4i", 0.4656, 0, 0.21], ["Pd", "4i", 0.3132, 0, 0.2744], ["Pt", "2a", 0, 0, 0]], "relaxed_in": "r²SCAN", "starting_structure": "a calculated one from the Alexandria database"}, "values": {"plasma_frequency_eV": 2.25, "rms_fermi_velocity_1e5_m_per_s": 2.42, "resistivity_times_mean_free_path_1e-16_ohm_m2": 24.7, "lowest_plasma_frequency_eV": 1.82, "highest_plasma_frequency_eV": 2.58, "resistivity_times_mean_free_path_along_best_axis_1e-16_ohm_m2": 19.0, "resistivity_times_mean_free_path_along_worst_axis_1e-16_ohm_m2": 36.7, "spin_polarisation_of_current_percent": 13}, "ground_state": {"method": "r²SCAN", "program": "dft", "energy_above_hull_meV_per_atom": 63, "magnetic_order": "ferromagnetic"}, "notes_on_the_results": {"notes": ["The plasma frequency is 2.58 eV along b, 2.29 at 9° from the normal to the bc plane and 1.82 at 9° from c, with a root mean square of 2.25.", "The resistivity times λ is 19.0 × 10⁻¹⁶ Ω m² along b, 24.1 at 12° from the normal to the bc plane and 36.7 at 12° from c, with a harmonic mean of 24.7.", "The mean plasma frequency is 1.69 eV for the majority spin and 1.48 eV for the minority spin, which add in squares. In these sums the two spins have 0.46 and 0.42 states per eV and atom, with root-mean-square velocities of 2.52 and 2.30 × 10⁵ m/s. With one relaxation time, the current's spin polarisation is 13%, in favour of the majority spin.", "The remaining notes are on the crystal's structure and ground state.", "DFT often gives a metal weak moments that the real one lacks, so this one's may not be real."]}, "run_times": {"this_property": ["r²SCAN single point with band energies, 17 runs (11 atoms, 320 k-points, spin-polarised): from 38 s (bands at 213 k-points) to 94 s (bands at 620 k-points) on 16 vCPUs (AMD EPYC), summing to 21 min.", "BoltzTraP2, band interpolation and Boltzmann transport, 4 runs (11 atoms, 16 bands): from 5 s (80 irreducible k-points) to 18 s (1,504 irreducible k-points) on 4 vCPUs (AMD EPYC), summing to 36 s.", "BoltzTraP2, band interpolation and Boltzmann transport (11 atoms, 16 bands, 4,340 irreducible k-points): 57 s on 32 vCPUs (AMD EPYC).", "Together these used 6.1 vCPU-hours."]}}